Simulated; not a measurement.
{"formula": "Lu5Sn3", "space_group": "P6_3/mcm", "property": "relaxed structure and ground state", "method": {"name": "PBEsol", "program": "dft", "in_general": "The crystal is relaxed with density functional theory in a plane-wave PAW code, using PBEsol, a GGA functional, with spin. DFT starts from a learned potential's guess (PET-MAD or PET-OMat) where that lies near the starting structure, and from the starting structure too where the guess goes far. A few collinear magnetic orders are tried wherever a moment survives, and the relaxation keeps the starting symmetry unless such an order lowers it. All this is at 0 K, for perfectly ordered crystals, without zero-point energy, spin–orbit coupling, a Hubbard U or long-range dispersion forces."}, "structure": {"cell": {"a": 8.645, "c": 6.27}, "sites": [["Lu", "4d", "1/3", "2/3", 0], ["Lu", "6g", 0.2365, 0, 0.25], ["Sn", "6g", 0.6043, 0, 0.25]], "relaxed_in": "PBEsol", "starting_structure": "a calculated one from the Materials Project", "before_relaxation": {"space_group": "P6_3/mcm", "cell": {"a": 8.708, "c": 6.368}, "sites": [["Lu", "4d", "1/3", "2/3", 0], ["Lu", "6g", 0.2373, 0, 0.25], ["Sn", "6g", 0.6054, 0, 0.25]]}}, "values": {"volume_Å3_per_atom": 25.36, "density_g_per_cm3": 10.07, "formation_energy_eV_per_atom": -0.7, "band_gap_eV": 0.0, "magnetic_order": "none"}, "notes_on_the_results": {"notes": ["Relaxed Lu₅Sn₃: space group P6_3/mcm, 16 atoms in the primitive cell, 25.36 Å³ per atom, 10.07 g/cm³", "Neighbours: Lu1 has 6 Sn at 3.08 Å and 8 Lu (2 at 3.14 and 6 at 3.72 Å). Lu2 has 5 Sn (2 at 2.98, 1 at 3.18 and 2 at 3.42 Å) and 10 Lu (2 at 3.54, 4 at 3.72 and 4 at 3.74 Å). Sn has 9 Lu at 2.98 to 3.42 Å and 2 Sn at 3.62 Å.", "Formation energy: −0.700 eV per atom, from hcp Lu (space group P6_3/mmc) and white Sn (space group I4_1/amd; PBEsol puts this form 26 meV per atom lower than grey Sn).", "Magnetism: no moments. No lower state came from starting with parallel spins.", "Band gap (PBEsol): none, so it is a metal. The density of states at the Fermi level, averaged over about 0.1 eV, is 0.54 per eV per atom."]}, "run_times": {"this_calculation": ["PBEsol single point, 5 runs (16 atoms): from 18 s (36 k-points, spin-polarised) to 40 s (288 k-points) on 4 vCPUs, summing to 1.9 min.", "PBEsol relaxation (16 atoms, 150 k-points, 5 steps): 9 s on 16 vCPUs (AMD EPYC).", "PBEsol single point with band energies (16 atoms, 175 k-points, bands at 78 k-points): 14 s on 16 vCPUs (AMD EPYC).", "Together these used 14 vCPU-minutes."]}}